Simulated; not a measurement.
{"formula": "KTl3F6", "space_group": "I4/m", "property": "spin–orbit splittings at the band edges", "method": {"name": "r²SCAN with spin–orbit coupling", "program": "dft", "known_error": "In our tests on 11 semiconductors with no atom heavier than tellurium, r²SCAN's split-off energies were typically 5% under the measured ones (in Carrier and Wei, arXiv:cond-mat/0403409), while its gaps are usually too narrow, and its spin splittings have had only one test against measurement (Sakano et al., arXiv:1205.3005)."}, "notes": ["The bands, and so the gap, were made self-consistent with spin–orbit coupling, with no atom moved.", "The crystal has an inversion, which with time reversal keeps every level twofold, so no band's spins are split.", "Coordinates of k are in the reciprocal axes of the conventional cell.", "The remaining notes are on the crystal's structure and ground state.", "The gap of a halide in r²SCAN is typically 25 to 35% too narrow, by our tests."], "values": {"r²SCAN_gap_without_the_coupling_eV": 3.68, "r²SCAN_gap_with_the_coupling_eV": 3.61, "valence_top_at": "zone-boundary point k = (0.5, 0.5, 0)", "conduction_bottom_at": "zone-boundary point k = (0.5, 0.5, 0)", "valence_spin_splitting_meV": 0, "valence_spin_splitting_coefficient_α_eV_Å": 0, "conduction_spin_splitting_meV": 0, "conduction_spin_splitting_coefficient_α_eV_Å": 0}, "structure": {"cell": {"a": 6.38, "c": 9.404}, "sites": [["K", "2a", 0, 0, 0], ["Tl", "2b", 0, 0, 0.5], ["Tl", "4d", 0, 0.5, 0.25], ["F", "4e", 0, 0, 0.2693], ["F", "8h", 0.1932, 0.353, 0]], "relaxed_in": "r²SCAN", "starting_structure": "a calculated one from the Open Quantum Materials Database"}, "ground_state": {"method": "r²SCAN", "program": "dft", "energy_above_hull_meV_per_atom": 17, "magnetic_order": "none"}, "notes_on_the_results": {"notes": ["Without the coupling, neither edge is a threefold level that lies clear of the other bands, so no split-off energy is given.", "The remaining notes are on the crystal's structure and ground state.", "Another structure of this formula, one from Alexandria in space group P2_1/c, lies 10 meV per atom below the crystal."]}, "run_times": {"this_property": ["r²SCAN+SOC single point with band energies (10 atoms, 4×4×4 k-mesh, with a search for the band edges over many further k-points): 10 s on 16 vCPUs (Intel Xeon)."]}}